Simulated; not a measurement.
{"formula": "YZr3F15", "space_group": "C2/c", "property": "effective masses", "method": {"name": "r²SCAN without spin–orbit coupling or phonons, as the bare bands' conductivity masses, averaged over each edge's carriers at 300 K", "program": "The DFT code and BoltzTraP2 26.3.1"}, "notes": ["A carrier's mass is the harmonic mean over directions.", "The distance to the next band is the least at one k-point, among the states within 0.1 eV of the edge.", "A density-of-states mass gives the effective density of states at 300 K, and can lie under the conductivity mass where a band isn't parabolic.", "Values are capped at 50 mₑ. A heavier mass is only rough, and the interpolation's noise can make it far too light.", "Coordinates of k are in the reciprocal axes of the conventional cell.", "The remaining notes are on the crystal's structure and ground state.", "The gap of a halide in r²SCAN is typically 25 to 35% too narrow, by our tests."], "caution": "Some of these results are doubtful; see the notes after them.", "structure": {"cell": {"a": 10.419, "b": 12.389, "c": 8.096, "beta": 106.06}, "sites": [["Y", "4e", 0, 0.1779, 0.25], ["Zr", "4e", 0, 0.7535, 0.25], ["Zr", "8f", 0.2121, 0.4661, 0.3262], ["F", "4e", 0, 0.4678, 0.25], ["F", "8f", 0.0263, 0.2545, 0.003], ["F", "8f", 0.1263, 0.0631, 0.1481], ["F", "8f", 0.1414, 0.3639, 0.7794], ["F", "8f", 0.1418, 0.1317, 0.7797], ["F", "8f", 0.1493, 0.1022, 0.4707], ["F", "8f", 0.1535, 0.3091, 0.3177], ["F", "8f", 0.1648, 0.4843, 0.0543]], "relaxed_in": "r²SCAN", "starting_structure": "a calculated one from the Alexandria database"}, "values": {"electron_mass_mₑ": 9.6, "electron_masses_by_direction_mₑ": {"at 17° from c": 5.5, "at 17° from the normal to the bc plane": 11, "along b": 28}, "electron_density_of_states_mass_mₑ": 7.7, "effective_density_of_conduction_states_at_300_K_per_cm3": 5.4e+20, "conduction_bottom_at": "zone-boundary point k = (0, 1, 0)", "distance_to_the_next_conduction_band_eV": 0.0, "hole_mass_mₑ": 19, "hole_masses_by_direction_mₑ": {"along b": 13, "at 5° from a": 16, "at 5° from the normal to the ab plane": "over 50"}, "hole_density_of_states_mass_mₑ": 15, "effective_density_of_valence_states_at_300_K_per_cm3": 1.5e+21, "valence_top_at": "Γ", "distance_to_the_next_valence_band_eV": 0.0}, "ground_state": {"method": "r²SCAN", "program": "dft", "energy_above_hull_meV_per_atom": 1, "magnetic_order": "none"}, "notes_on_the_results": {"notes": ["Holes, whose edge lies at Γ: 12.8 mₑ along b, 15.8 at 5° from a and 57 at 5° from the normal to the ab plane, with a harmonic mean of 18.9. Their density-of-states mass, with all bands and valleys, is 15.4 mₑ. At the edge's own wavevector, the next band lies 0.04 eV lower. Among the states within 0.1 eV of the edge, that vertical distance falls to zero."], "on_the_method": {"known_error": "We have no test on bands as narrow as its electrons' and holes', whose masses depend strongly on the functional, and whose real carriers often hop as small polarons."}}, "run_times": {"this_property": ["r²SCAN single point with band energies, 5 runs (38 atoms, 24 k-points): from 9 s (bands at 12 k-points) to 65 s (bands at 320 k-points) on 16 vCPUs (AMD EPYC), summing to 3.0 min.", "BoltzTraP2, band interpolation and Boltzmann transport (38 atoms, 22 bands, 257 irreducible k-points): 6 s on 4 vCPUs (AMD EPYC).", "Together these used 48 vCPU-minutes."]}}